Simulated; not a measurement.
{"formula": "Y3Sc7Pt4", "space_group": "C2/m", "property": "magnetic ground state among collinear orders", "method": {"name": "r²SCAN", "program": "dft", "known_error": "On metals with no moment on V to Ni or in an f shell in our tests, it told rightly whether a magnet has a net moment or is an antiferromagnet in 4 of 7, gave moments to 7 of 18 that have no magnetic order, and made weak magnets' moments several times too large. Its competing phases and elements may have used any of our builds. Put on one zero, their energies agreed within 0.13 meV per atom in nine of ten, but about one magnetic run in fifty ended in another state."}, "notes": ["The moments are spins alone, and a site's is that within a sphere whose radius is about 0.4 of its atom's shortest bond.", "A label such as Y1 counts that element's sites, in the structure's order.", "The values with spin–orbit coupling rest on a further run, with no atom moved and the spins started along c. All the others leave it out.", "The polarisation is averaged over about 0.1 eV.", "r²SCAN can give a metal moments that are too large, or that the real one lacks, and can choose the wrong order."], "caution": "Some of these results are doubtful; see the notes after them.", "structure": {"cell": {"a": 16.545, "b": 4.533, "c": 10.417, "beta": 125.82}, "sites": [["Y", "2a", 0, 0, 0], ["Y", "4i", 0.3087, 0, 0.3041], ["Sc", "2c", 0, 0, 0.5], ["Sc", "4i", 0.1651, 0, 0.4203], ["Sc", "4i", 0.3079, 0, 0.968], ["Sc", "4i", 0.4916, 0, 0.7125], ["Pt", "4i", 0.1068, 0, 0.8394], ["Pt", "4i", 0.3293, 0, 0.7244]], "relaxed_in": "r²SCAN", "starting_structure": "a calculated one from the Alexandria database"}, "values": {"magnetic_order": "ferromagnetic", "kind_of_order_is_decided_in_this_method": false, "net_moment_μB_per_formula_unit": 3.13, "magnetisation_T": 0.12, "site_moments_μB": {"Y1": 0.08, "Y2": 0.15, "Sc1": 0.39, "Sc2": 0.2, "Sc4": 0.12}, "spin_polarisation_at_fermi_level_percent": 12, "with_spin_orbit": {"sizes_of_spin_moments_μB": {"Sc": {"from": 0.01, "to": 0.38}}, "net_spin_moment_μB_per_formula_unit": 2.7}, "without_it_on_the_same_k_points": {"sizes_of_spin_moments_μB": {"Sc": {"from": 0.02, "to": 0.39}}, "net_spin_moment_μB_per_formula_unit": 3.09}, "list_of_orders": [{"order": "parallel spins", "energy_meV_per_magnetic_atom": 0}, {"order": "spins opposed in none of the Sc2–Sc2 pairs at 3.21 Å, none of the Sc1–Sc1 pairs at 4.53 Å and all of the Sc2–Sc2 pairs at 7.11 Å", "energy_meV_per_magnetic_atom": 1.2}, {"order": "another order (0.4 μB on only 1/3 of the Sc)", "energy_meV_per_magnetic_atom": 4.2}, {"order": "spins opposed in all of the Sc2–Sc2 pairs at 3.21 Å, none of the Sc1–Sc1 pairs at 4.53 Å and all of the Sc2–Sc2 pairs at 7.11 Å", "energy_meV_per_magnetic_atom": 5.4}]}, "ground_state": {"method": "r²SCAN", "program": "dft", "energy_above_hull_meV_per_atom": 75}, "notes_on_the_results": {"notes": ["By their coarse meshes of k-points, the list's energies can be several meV off.", "The magnetic order is undecided, since the lowest states are too close to rank with confidence. One of them has opposed spins and no net moment, and the values are for another.", "This is the lowest state found from 14 collinear starts. The list's distances and energies, per magnetic atom, are from rougher runs with fewer k-points, on the structure relaxed from parallel spins. With the full k-points, and relaxed only where that promised a gain, the best other state lies 0.3 meV per magnetic atom higher. Most of the moment lies outside the spheres of the atoms that count as magnetic, so these energies aren't couplings between those atoms' spins. The list leaves out further states, from +4.4 up. The atoms that count as magnetic here are 3/7 of the Sc."]}}